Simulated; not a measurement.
{"formula": "AgCuIn2S4", "space_group": "I-42m", "property": "point defect", "of": {"defect": "Ag vacancy"}, "method": {"name": "HSE06 supercell at one k-point, with the atoms held where r²SCAN left them after a search in PBEsol, and corrected for its size", "program": "VASP 6.6.1, with our DFT code for the band gap and the permittivities, and pydefect 0.10.1 for the correction"}, "notes": ["A shallow level's depth isn't the hybrid's own, since the model takes its mass and permittivity from the study in r²SCAN.", "The remaining notes are on the crystal's structure and ground state.", "r²SCAN puts Cu's and Ag's filled d levels too high, so such a compound's gap is typically 0.6 to 1.1 eV too narrow, and can close."], "caution": "Some of these results are doubtful; see the notes after them.", "values": {"host_band_gap_eV": 1.08, "stable_charges": [0, -1], "transition_levels": [{"charges": "0/-1", "above_valence_band_eV": 0.08, "below_conduction_band_eV": 1.0, "kind": "shallow acceptor"}]}, "structure": {"cell": {"a": 5.681, "c": 11.296}, "sites": [["Ag", "2a", 0, 0, 0], ["Cu", "2b", 0, 0, 0.5], ["In", "4d", 0, 0.5, 0.25], ["S", "8i", 0.2316, 0.2316, 0.3803]], "relaxed_in": "r²SCAN", "starting_structure": "a calculated one from the Alexandria database"}, "ground_state": {"method": "r²SCAN", "program": "our DFT code", "energy_above_hull_meV_per_atom": 6, "magnetic_order": "none"}, "notes_on_the_results": {"notes": ["Charges from +1 to −1 were calculated, in a supercell of 48 atoms whose images lie 10.6 Å apart. There, at one mean-value k-point, away from Γ, VASP relaxed six defect structures with PBEsol, and then, with r²SCAN, the best at each charge that the defect held. A relaxation stops, often at its first step in the second functional, once it is predicted to gain under 4 meV more in the first or 8 meV in the second, and that gain is counted. One that runs out of steps may have up to 50 meV left. The size correction (after Kumagai and Oba) uses a static permittivity of 9.9 to 11.2 by axis, from our DFT code's perturbation theory with r²SCAN. That functional gives this crystal a direct gap of only 0.31 eV, so the permittivity is a rough one, from a coarse k-mesh that avoids the points of high symmetry.", "VASP then ran HSE06 on two of the defect's structures and on the perfect cell, with the atoms held. Those are the states that were stable in r²SCAN or might become so, and the hybrid hasn't tested any other charge. The valence-band top is the perfect cell's highest level, moved by r²SCAN's step from its k-point to the true top, and the gap of 1.1 eV is HSE06's by our DFT code.", "As the Fermi level rises through the gap, the defect's charge goes from 0 to −1. (0/−1) is shallow: no deeper state of its hole was found, and a hydrogen-like model with a calculated band mass of 0.68 free-electron masses binds it by roughly 0.08 eV. No positive state was found to be stable in the gap.", "Counting from the valence-band top, the study from r²SCAN's energies, in the same gap, has (0/−1) shallow, about 0.08 eV from the valence-band top by a hydrogen-like model.", "At a charge of −1, its 4 nearest S (at first 2.55 Å away) move about 0.15 Å inwards.", "In HSE06 some of the charge is in a band at a charge of 0, so that state is left out.", "These further numbers aren't settled. A state at a charge of 0 isn't counted, since some of the charge is in a band. If it is counted, then by HSE06's own states, at 0 and −1, (0/−1) lies 0.17 eV above the valence-band top. The energy of so spread a hole depends on the cell. At its one k-point, the perfect crystal's highest filled level lies 0.09 eV below the valence-band top, and the hole gains up to 0.12 eV by exchange with itself."], "on_the_method": {"known_error": "This sort of defect wasn't checked systematically, but donors' levels deeper than 0.1 eV were 0.3 eV from measured ones on average, and anion vacancies' 0.5 eV."}}, "run_times": {"this_property": ["Our DFT code, r²SCAN single point (8 atoms, 75 k-points): 7 s on 4 vCPUs (AMD EPYC).", "Our DFT code, HSE06 single point (8 atoms, 75 k-points): 29 s on 16 vCPUs (AMD EPYC).", "Our DFT code, r²SCAN single point with band energies (8 atoms, 5×5×5 k-mesh, bands at 4 k-points): 8 s on 4 vCPUs (AMD EPYC).", "Our DFT code, r²SCAN DFPT permittivity and Born charges with their ground state (8 atoms, 75 k-points): 9.4 min on 4 vCPUs (AMD EPYC).", "Our DFT code, r²SCAN DFPT Γ-point phonons with their ground state (8 atoms, 75 k-points): 7.6 min on 16 vCPUs (AMD EPYC).", "pydefect, finite-size charge corrections, 6 runs: 1 to 3 s each on 4 vCPUs, summing to 14 s.", "Its runs, timed or not, include those on the perfect crystal, and the semilocal search for the defect's structures."]}}